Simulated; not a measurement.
{"what": "The passage of one HF molecule from the gas through monolayer h-BN with a triangular 16-atom hole (ten B and six N) whose 12 rim atoms are replaced by O.", "series": ["Gases through monolayer h-BN with a triangular 16-atom hole (ten B and six N) whose 12 rim atoms are replaced by O (the gas changes)", "HF through openings in monolayer h-BN (the opening changes)"], "method": "Plane-wave PAW DFT in VASP 6.6.1, with Gaussian smearing of 0.01 eV, and a correction of the energy for the cell's dipole. Structures, and every value that names no other method, are from r²SCAN+rVV10 on Γ alone, at its own lattice constant. Structures, paths and vibrations are on quicker settings (450 eV, coarser grids and softer datasets), and the values under energies are single points at 500 eV. At each minimum and top the next lower total moment was tried too. So was the next higher, if the free guest and the empty sheet have that much, if moments were opposed, or if the gap for turning a spin was under 1.2 eV. Where a low-lying state had two or more unpaired electrons on separate atoms, one start with those opposed was tried as well. The values of HSE06+D3(BJ), rev-vdW-DF2, RPBE+D3(0) are single points at those structures, from r²SCAN+rVV10's lowest spin state and any of another total within 0.4 eV, and not their own minima or saddles. D3 is added by the library dftd3, with no three-body term. The periodic cell is neutral, with one guest, and the sheet free-standing, with no substrate or field. Spin is collinear, with no spin–orbit coupling. Energies are static, with no zero-point or thermal terms, except where they say so.", "search": "The learned potential PET-MAD-S 1.6 proposed the structures. It relaxed the gas from 36 random places and turns within the sheet, each at a fixed height and within 4.0 Å of the defect's middle, and from ten above it. From 2 of the lowest of those in which the gas and the sheet stayed whole, it pulled the gas out to both sides, which gave 2 whole ways through. r²SCAN+rVV10 followed the lowest from end to end, by our own optimiser: each image was relaxed across the path, with a spring to its proposed place, and the saddles of any highest humps were then converged with no spring. A saddle's order was tested only in the gas's own vibrations. Minima were relaxed in r²SCAN+rVV10 with every atom free and the cell fixed. No way was tried on which the gas comes out in pieces or changes atoms with the sheet, and reactions weren't searched for, so a lower route or minimum may exist.", "lab_check": "This kind missed four of its five marks against measurements, in r²SCAN+rVV10, one of them only for want of two rates. The barriers out of bilayer silica's cage for Ar, Kr and Xe are 1% under, 11% over and 22% over those that we infer from release temperatures on Ru (Zhong et al., Adv. Funct. Mater. 29, 1806583), so their rise from Ar to Xe is 57% too steep. Ten wells on graphene are 19% deeper in all than values scaled from graphite's, and neon's twice as deep. Three wells' heights are within 4%. Of twelve measured limits on rates through perfect sheets, ten are met, and for two we have no rate. We found no measured barrier for a known vacancy, boundary or hole, so those are unchecked.", "known_errors": "The search can miss a lower path or minimum. Eight random cases were searched again, harder and from another seed: seven gave the same within 2 meV, and one a top 16% higher. In cells 1.8 times as large, three cases on graphene and h-BN had tops and wells within 7%. The other functionals are at the main one's lattice constant, so part of their spread is strain. In graphene and h-BN, RPBE gains about 0.8 eV for each Å by which the sheet's bonds lengthen in all, which can be most of a low barrier, and rev-vdW-DF2 a third of that. On the chalcogenides that turns the relaxations' noise into up to 0.01 eV, or all of helium's well. ", "definitions": "Energies count from the free, relaxed gas and the empty sheet, unless they say otherwise. The path runs from above the sheet to below it. A height is that of the gas's centre of mass over the sheet's middle plane, as that lies about the opening. A well is a minimum in which the gas is whole, and none of its atoms lies within 1.2 times their covalent radii's sum of one of the sheet's. A minimum that fails that test counts as bonded, but for a noble gas's. The energy that is simply called the well's is that of the lowest before the path's first hump, or where the faces are alike or, as here, a flat sheet buckles by under 0.3 Å, of any deeper one after its last, whose mirror image would come first. One within the opening is any between the first and last humps, and can lie outside the sheet. The contacts are the shortest, and the tightest for the atoms' covalent radii, and needn't be whole shells. An element's widening is the mean move, away from the gas and within the sheet's plane, of its atom that is nearest to the gas and any up to 0.3 Å further. A tilt is the angle of the line from its F to its H from the upward normal.", "empty_sheet": {"cell": "B54O12N46", "lattice_constant_A": 2.498, "faces_are_alike": false, "widest_straight_channel_radius_to_the_nuclei_A": 3.88, "buckling_A": 0.17, "cell_moment_muB": 0, "gap_between_the_cells_levels_at_Γ_eV": {"r²SCAN+rVV10": 5.56, "HSE06+D3(BJ)": 6.05}, "about": "This is the lowest form that was found from starts near the plain cut. One whose atoms have hopped to other sites could be lower.", "largest_move_as_the_opening_relaxed_A": 0.14}, "free_gas": {"bonds_A": ["F–H 0.928"], "moment_muB": 0}, "outcome": "In r²SCAN+rVV10 the top lies under the free gas, so it's a barrier only to a molecule that has settled in a well.", "energies": {"top_over_the_free_gas_eV": {"r²SCAN+rVV10": -0.288, "HSE06+D3(BJ)": -0.255, "rev-vdW-DF2": -0.265, "RPBE+D3(0)": -0.246}, "well_over_the_free_gas_eV": {"r²SCAN+rVV10": -0.42, "HSE06+D3(BJ)": -0.35, "rev-vdW-DF2": -0.37, "RPBE+D3(0)": -0.36}, "well_after_the_top_over_the_free_gas_eV": {"r²SCAN+rVV10": -0.33, "HSE06+D3(BJ)": -0.31, "rev-vdW-DF2": -0.3, "RPBE+D3(0)": -0.29}, "top_over_the_well_eV": {"r²SCAN+rVV10": 0.136, "HSE06+D3(BJ)": 0.095, "rev-vdW-DF2": 0.109, "RPBE+D3(0)": 0.118}}, "agreement": {"top_over_the_free_gas": "The 4 functionals span 0.042 eV (15% of r²SCAN+rVV10's value), and agree on the sign.", "well_over_the_free_gas": "The 4 functionals span 0.070 eV (17% of r²SCAN+rVV10's value), and agree on the sign."}, "the_gas's_vibrations_per_cm": {"about": "Harmonic, with the sheet held still, and negative where imaginary. Those under about 100 are within the noise.", "free": [4121], "at_the_top": [23, 163, 644, 660, 3737], "along_the_path": -30}, "what_zero_point_energy_would_add_to_the_top_eV": 0.07, "well_before_the_top": {"height_A": 2.14, "from_the_axis_A": 4.08, "tilt_degrees": 169, "own_bonds_A": ["F–H 0.943"], "closest_contacts_A": ["H to O 1.97", "H to O 2.09"], "bader_charge_e": -0.03, "largest_move_of_a_sheet_atom_A": 0.05, "cell_moment_muB": 0, "gap_between_the_cells_levels_at_Γ_eV": {"r²SCAN+rVV10": 5.59, "HSE06+D3(BJ)": 6.08}}, "well_after_the_top": {"height_A": -2.02, "from_the_axis_A": 2.4, "tilt_degrees": 29, "own_bonds_A": ["F–H 0.943"], "closest_contacts_A": ["H to O 1.77"], "bader_charge_e": -0.03, "largest_move_of_a_sheet_atom_A": 0.07, "cell_moment_muB": 0, "gap_between_the_cells_levels_at_Γ_eV": {"r²SCAN+rVV10": 5.57, "HSE06+D3(BJ)": 6.06}}, "top_of_the_path": {"height_A": 0.01, "from_the_axis_A": 1.59, "tilt_degrees": 90, "own_bonds_A": ["F–H 0.944"], "closest_contacts_A": ["H to O 1.72"], "bader_charge_e": -0.04, "widening_A": {"O": 0.0}, "largest_move_of_a_sheet_atom_A": 0.03, "cell_moment_muB": 0, "gap_between_the_cells_levels_at_Γ_eV": {"r²SCAN+rVV10": 5.55, "HSE06+D3(BJ)": 6.04}, "energy_of_deforming_the_sheet_alone_eV": 0.02}, "path": {"about": "In r²SCAN+rVV10 on the quicker settings, with the smearing's entropy. Here energies count from the first image, in which the gas is already near the sheet, at about -0.12 eV from the free gas. The images include the saddles that were climbed. The others are only roughly relaxed, on springs, and can lie a few per cent over those. Of two humps that mirror each other only one was climbed.", "images_height_A": [3.56, 3.01, 2.47, 1.94, 1.5, 1.04, 0.56, 0.01, -0.53, -1.03, -1.52, -1.96, -2.48, -3.02, -3.57], "images_eV": [0.0, -0.1, -0.2, -0.24, -0.23, -0.22, -0.2, -0.2, -0.2, -0.21, -0.23, -0.23, -0.21, -0.11, -0.01], "images_tilt_degrees": [160, 163, 158, 151, 135, 122, 108, 90, 77, 63, 46, 30, 21, 15, 16], "saddles": [{"height_A": 0.01, "eV": -0.2}]}, "structures": {"about": "Cartesian positions in Å, from r²SCAN+rVV10, of the guest and then of 30 of the sheet's atoms about its way.", "cell": [[19.986, 0.0, 0.0], [-9.993, 17.309, 0.0], [0.0, 0.0, 14.0]], "empty": ["B -2.45 4.35 -0.03", "O -1.22 3.69 -0.04", "B 2.54 -4.30 -0.05", "N 3.77 -5.04 -0.01", "O 2.58 -2.90 -0.06", "O 3.81 -0.78 -0.06", "B 0.00 4.35 -0.02", "O 1.22 3.69 -0.04", "B 3.76 -2.17 -0.04", "N 5.01 -2.89 0.01", "B 4.99 -0.05 -0.04", "O 5.03 1.33 -0.06", "B 2.45 4.35 -0.03", "O 3.66 3.69 -0.05", "N -6.25 -0.75 0.02", "B -5.02 -4.33 0.04", "N -3.77 -5.04 0.01", "B -6.26 -2.18 0.04", "N -5.01 -2.89 0.03", "B -4.99 -0.05 -0.02", "O -3.81 -0.78 -0.04", "O -5.03 1.33 -0.04", "B -1.28 -6.40 -0.05", "B -2.54 -4.30 -0.03", "O -1.36 -5.02 -0.05", "B -3.76 -2.17 -0.02", "O -2.58 -2.90 -0.04", "O -3.66 3.69 -0.05", "B 1.28 -6.40 -0.05", "O 1.36 -5.02 -0.07"], "well_before_the_top": ["F 3.52 2.04 2.14", "H 3.70 2.06 1.21", "B -2.45 4.35 -0.06", "O -1.22 3.69 -0.08", "B 2.54 -4.30 -0.03", "N 3.77 -5.04 0.02", "O 2.58 -2.90 -0.05", "O 3.81 -0.78 -0.05", "B 0.00 4.35 -0.05", "O 1.23 3.69 -0.09", "B 3.76 -2.17 -0.02", "N 5.01 -2.89 0.03", "B 4.99 -0.06 -0.03", "O 5.02 1.33 -0.06", "B 2.45 4.35 -0.06", "O 3.66 3.69 -0.10", "N -6.25 -0.75 0.00", "B -5.02 -4.33 0.05", "N -3.78 -5.04 0.01", "B -6.26 -2.18 0.04", "N -5.01 -2.90 0.03", "B -4.99 -0.05 -0.04", "O -3.81 -0.78 -0.06", "O -5.03 1.33 -0.07", "B -1.28 -6.40 -0.05", "B -2.54 -4.30 -0.04", "O -1.37 -5.02 -0.06", "B -3.76 -2.17 -0.03", "O -2.58 -2.90 -0.06", "O -3.66 3.69 -0.08", "B 1.28 -6.40 -0.05", "O 1.36 -5.02 -0.06"], "well_after_the_top": ["F -0.92 -2.20 -2.09", "H -1.36 -2.34 -1.27", "B -2.45 4.35 -0.03", "O -1.22 3.69 -0.03", "B 2.54 -4.29 0.00", "N 3.77 -5.04 0.00", "O 2.58 -2.90 0.01", "O 3.81 -0.78 0.01", "B 0.00 4.35 -0.01", "O 1.22 3.69 -0.02", "B 3.76 -2.17 0.01", "N 5.01 -2.89 0.02", "B 4.99 -0.05 0.01", "O 5.03 1.33 0.00", "B 2.45 4.35 -0.01", "O 3.66 3.69 -0.02", "N -6.25 -0.75 -0.02", "B -5.02 -4.33 0.04", "N -3.78 -5.04 0.01", "B -6.26 -2.18 0.03", "N -5.01 -2.90 0.01", "B -4.99 -0.05 -0.07", "O -3.81 -0.79 -0.10", "O -5.03 1.33 -0.09", "B -1.28 -6.41 -0.05", "B -2.54 -4.31 -0.06", "O -1.37 -5.02 -0.08", "B -3.78 -2.17 -0.07", "O -2.58 -2.91 -0.11", "O -3.66 3.69 -0.05", "B 1.28 -6.40 -0.03", "O 1.36 -5.02 -0.01"], "top_of_the_path": ["F -0.31 -1.52 -0.04", "H -1.11 -2.02 -0.04", "B -2.45 4.35 -0.05", "O -1.22 3.69 -0.07", "B 2.54 -4.29 -0.05", "N 3.77 -5.04 0.00", "O 2.59 -2.91 -0.07", "O 3.81 -0.78 -0.07", "B 0.00 4.35 -0.04", "O 1.23 3.69 -0.07", "B 3.76 -2.17 -0.04", "N 5.01 -2.89 0.02", "B 4.99 -0.05 -0.05", "O 5.03 1.33 -0.08", "B 2.45 4.35 -0.05", "O 3.66 3.69 -0.07", "N -6.25 -0.75 0.01", "B -5.02 -4.33 0.05", "N -3.78 -5.04 0.01", "B -6.27 -2.18 0.05", "N -5.02 -2.90 0.03", "B -4.99 -0.05 -0.03", "O -3.81 -0.79 -0.05", "O -5.03 1.33 -0.06", "B -1.28 -6.41 -0.06", "B -2.54 -4.31 -0.03", "O -1.37 -5.01 -0.06", "B -3.78 -2.17 -0.02", "O -2.58 -2.90 -0.05", "O -3.66 3.69 -0.07", "B 1.28 -6.40 -0.06", "O 1.36 -5.02 -0.08"]}, "run_times": ["r²SCAN+rVV10 relaxations of the perfect sheet's unit in VASP, at eight lattice constants (2 atoms): 412 s on 8 vCPUs (AMD EPYC).", "starting structures, relaxed by the learned potential PET-MAD-S 1.6, 2 runs (112 atoms): 98 to 314 s each on 4 vCPUs (AMD EPYC).", "r²SCAN+rVV10 relaxation in VASP, with any trials of other spin states, 7 runs (112 to 114 atoms): 1,263 to 11,978 s each on 16 vCPUs (AMD EPYC, Intel Xeon).", "r²SCAN+rVV10 relaxation in VASP, with any trials of other spin states (2 atoms): 159 s on 8 vCPUs (Intel Xeon).", "a search for resting places and paths, by the learned potential PET-MAD-S 1.6 (114 atoms): 642 s on 8 vCPUs (AMD EPYC).", "r²SCAN+rVV10 relaxation of one image across its path, in VASP, 15 runs (114 atoms): 446 to 1,867 s each on 16 vCPUs (AMD EPYC, Intel Xeon).", "r²SCAN+rVV10 search for a saddle in VASP, with the guest's vibrations and any trials of other spin states there (114 atoms): 3,154 s on 16 vCPUs (AMD EPYC).", "single points in VASP, with any trials of other spin states, by r²SCAN+rVV10, rev-vdW-DF2, RPBE+D3(0), 4 runs (112 to 114 atoms): 1,114 to 2,220 s each on 16 vCPUs (AMD EPYC).", "single points in VASP, with any trials of other spin states, by r²SCAN+rVV10, HSE06+D3(BJ), 4 runs (112 to 114 atoms): 1,038 to 1,352 s each on 32 vCPUs (AMD EPYC, Intel Xeon).", "single points in VASP, with any trials of other spin states, by r²SCAN+rVV10 (112 atoms): 644 s on 16 vCPUs (Intel Xeon).", "the guest's vibrations by finite differences, in r²SCAN+rVV10, in VASP (2 atoms): 469 s on 8 vCPUs (AMD EPYC).", "single points in VASP, with any trials of other spin states, by r²SCAN+rVV10, rev-vdW-DF2, RPBE+D3(0) (2 atoms): 236 s on 8 vCPUs (AMD EPYC).", "single points in VASP, with any trials of other spin states, by r²SCAN+rVV10, HSE06+D3(BJ) (2 atoms): 179 s on 8 vCPUs (AMD EPYC).", "single points in VASP, with any trials of other spin states, by r²SCAN+rVV10 (2 atoms): 62 s on 8 vCPUs (AMD EPYC)."]}